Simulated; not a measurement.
{"fragment": "Al(CH3)2", "formula": "AlC2H6", "face": "D0₂₃-ZrAl₃(110)", "about": "Part of a network of reactions for the thermal atomic layer deposition of ZrAl3 on itself. The slab was cut from the crystal at rev-vdW-DF2's lattice (a = 4.007, c = 17.296 Å), and is 8.6 Å thick, with its lowest 57% of atoms held and Al outermost. In rev-vdW-DF2 it had the lowest surface energy of 26 endings of 5 low-index faces that aren't polar, each in its smallest cell, at chemical potentials midway between those of the film's equilibria with its two neighbouring solids. In rev-vdW-DF2's tests of this slab with Cl, CO and an adatom, a finer k-mesh than the energies' moved an energy of adsorption by up to 0.03 eV (1.9%), a wider cell (where the site was the same) by 0.01 eV (0.7%), and more held layers by 0.05 eV (3.6%), where the percentages are of those energies' mean size. The film is taken to be this form of the crystal, though it may grow in another, or be amorphous.", "method": "Plane-wave PAW DFT. rev-vdW-DF2 made the structures and vibrations, from starts that learned potentials proposed, and r²SCAN+rVV10, optB88-vdW and RPBE are single points on those structures. optB88-vdW is close kin to rev-vdW-DF2, so their agreement shows little, and RPBE has no dispersion, so it binds large fragments too weakly. A star marks what is adsorbed. Each fragment is alone in its cell on a clean face, where a film that grows is crowded and rough. Energies are electronic, with no zero-point energy unless they say so. The slab is Al66Zr18, with its lowest 48 atoms held, in a cell of 1.47 nm² by 25 Å, with a dipole correction. Its k-mesh is 2×2 shifted for structures and 3×3 shifted for energies, which are extrapolated from a Gaussian smearing of 0.2 eV. Each energy had a search for lower electronic states. rev-vdW-DF2's also tested for a magnet, and the other methods have spin only where it found one. Free molecules and solids were relaxed in rev-vdW-DF2 too, in cells and meshes of their own, and each method has one cutoff for them and the slab. Atoms count as bonded within 1.22 times the sum of their covalent radii plus 0.1 Å, and hollows of different stacking aren't told apart. Wavenumbers are with the slab held still, so by the reduced mass the stretch of a bond to one of its atoms is too low, by up to about half where that atom is much the lighter.", "search": "The learned potential PET-MAD relaxed 112 starts, which were made by docking it at random sites. It then tried 64 changes to the lowest. Another learned potential relaxed 144 more starts. DFT relaxed 5 of the proposed structures.", "known_errors": ["Against 9 binding energies of H, O and small molecules on Ru, Rh and Ir, derived from measurements, the mean absolute error was 0.33 eV (29% of the mean size) in rev-vdW-DF2, 0.49 (43%) in r²SCAN+rVV10, 0.33 (29%) in optB88-vdW and 0.29 (25%) in RPBE. In rev-vdW-DF2, all of them were too strong. RPBE's error is mostly that of NH₃ and two alkanes, which it binds too weakly or not at all. In rev-vdW-DF2, 7 differences between them of over 0.2 eV (0.61 on average) were 25% off, and 100% had the right sign. So rev-vdW-DF2 missed our pass mark (0.2 eV and 25%, with differences under 50% off and 85% right in sign). Trends between faces are barely tested. No measured case had a halogen, a precursor or a large ligand, or was on Mo or a compound.", "In all 26 whole reactions that were checked against tabulated enthalpies (of metal halides, carbonyls and RuO₄), all four methods put the way from the gaseous precursor to the film too far uphill, by a mean 1.6 to 1.9 eV a molecule (47% to 57% of the mean size). Their spread doesn't show this error, and how it's shared among the steps is unknown.", "A random 75 early fragments were searched again, about three times as hard and from another seed. In rev-vdW-DF2 that found a state over 0.1 eV lower (3% of a mean formation energy) in 6 of them, by at most 0.8 eV. The larger ones among them had had about 50 to 65 starts on PET-MAD, where later ones have 112."], "first_starts_that_became_something_else_on_PET-MAD": {"Al(CH3)* + CH3*": 3}, "formation_energy_eV": {"reaction": "Al(solid) + 2 CH4(g) → Al(CH3)2* + H2(g)", "rev-vdW-DF2": 0.54, "r²SCAN+rVV10": 0.56, "optB88-vdW": 0.45, "RPBE": 1.11, "range": "0.66 eV, 99% of their mean size (0.11 eV without RPBE)", "signs": "agree"}, "in_rev-vdW-DF2": {"bonded": "Al to 3 Al and 1 Zr; C to 1 Al", "bonds_to_the_slab_Å": {"Al1–Al(s)": [2.66, 2.92, 3.03], "Al1–Zr(s)": [2.79], "C6–Al(s)": [2.18]}, "own_bonds_Å": {"Al1–C2": 1.98, "C2–H3": 1.1, "C2–H4": 1.1, "C2–H5": 1.1, "Al1–C6": 2.25, "C6–H7": 1.1, "C6–H8": 1.1, "C6–H9": 1.1}, "bader_charge_e": -0.52, "bader_charges_e": {"Al1": 1.03, "C2": -0.71, "H3": -0.0, "H4": -0.0, "H5": -0.01, "C6": -0.9, "H7": 0.02, "H8": 0.03, "H9": 0.01}, "work_function_eV": {"clean": 4.21, "with_it": 4.09}, "d_band_centre_of_the_bonded_atoms_when_clean_eV": 1.24, "largest_move_of_a_slab_atom_Å": 0.21, "wavenumbers_cm-1": "38 80 97 104 140 157 174 198 268 373 521 604 612 621 666 1173 1190 1381 1384 1393 1401 2904 2920 2959 2991 2997 2999", "poses_and_their_eV_above_it_on_the_structures_mesh": [["Al to 3 Al and 1 Zr; C to 1 Al", 0.0], ["Al to 4 Al and 1 Zr", 0.02]], "structure_Å": "Al1 0.00 0.00 1.25; C2 -0.89 -0.22 3.00; H3 -0.54 0.52 3.73; H4 -0.69 -1.22 3.43; H5 -1.98 -0.12 2.92; C6 2.09 -0.17 2.05; H7 1.72 -0.94 2.74; H8 3.17 -0.38 1.98; H9 2.04 0.82 2.55; Zr(s) -0.42 0.17 -1.50; Al(s) -0.89 2.64 0.05; Al(s) 2.26 -0.35 -0.11; Al(s) 0.15 -2.45 -0.33"}, "doubts": ["Some of these results are doubtful; see the notes after them."], "notes_on_the_results": {"doubts": ["In DFT 2 of its 5 starts didn't stay whole, and the lowest of those became Al(CH3)* + CH3*, so this minimum may be a high and short-lived one, whose energy is no guide to how strongly the face binds it."]}, "run_times": ["a search for a fragment's poses with the learned potential PET-MAD (93 atoms): 835 s on 16 vCPUs (Intel Xeon).", "relaxations with a learned potential, and not DFT (93 atoms): 39 s on one shared H100.", "rev-vdW-DF2 relaxation of a slab, 6 runs (84 to 93 atoms): 34 to 310 s each on 16 vCPUs (AMD EPYC, Intel Xeon).", "rev-vdW-DF2 single point on a slab, with a search for lower electronic states, 4 runs (84 to 93 atoms): 63 to 566 s each on 16 vCPUs (AMD EPYC, Intel Xeon).", "r²SCAN+rVV10 single point on a slab, with a search for lower electronic states, 2 runs (84 to 93 atoms): 99 to 110 s each on 16 vCPUs (AMD EPYC).", "optB88-vdW single point on a slab, with a search for lower electronic states, 2 runs (84 to 93 atoms): 56 to 143 s each on 16 vCPUs (AMD EPYC, Intel Xeon).", "RPBE single point on a slab, with a search for lower electronic states, 2 runs (84 to 93 atoms): 31 to 40 s each on 16 vCPUs (AMD EPYC, Intel Xeon).", "rev-vdW-DF2 force constants of an adsorbate by finite differences in the DFT code, 2 runs (93 atoms): 265 to 857 s each on 16 vCPUs (AMD EPYC, Intel Xeon)."]}